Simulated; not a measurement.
{"formula": "KNd2NbO6", "space_group": "C2/m", "property": "Bader charges", "method": {"name": "r²SCAN, with Bader's analysis of the density", "program": "our DFT code", "known_error": "In our tests on ten compounds of lanthanides with 4f in the core, our DFT code's charge on the lanthanide was 0.03 to 0.08 e higher than VASP's, and no other element's differed by more."}, "notes": ["Sites are numbered by element in the order of the structure's list, and are given only where an element's atoms differ by 0.05 e or more.", "A Bader charge is not an oxidation state: in a salt it's usually smaller, and in an alloy it also counts how the atoms share the space.", "Our own script averages the atoms' charges, and gives any maximum of the density on a bond between two like atoms of a non-metal or metalloid to those atoms.", "The remaining notes are on the crystal's structure and ground state.", "Nd is calculated as trivalent, with its 4f electrons held in the core, so their moment and levels are left out. Its PAW file is pslibrary's, regenerated with an added f projector that was set by agreement with VASP.", "The gap in r²SCAN is usually too narrow, but the 4f levels that are left out, above all Pr's and Tb's, can really lie inside a wide gap, and make the real one narrower still."], "structure": {"cell": {"a": 12.594, "b": 5.717, "c": 8.751, "beta": 105.9}, "sites": [["K", "4i", 0.1151, 0, 0.4794], ["Nd", "4i", 0.1296, 0, 0.9293], ["Nd", "4i", 0.4111, 0, 0.7958], ["Nb", "4i", 0.3415, 0, 0.298], ["O", "4g", 0, 0.2507, 0], ["O", "4i", 0.325, 0, 0.5], ["O", "8j", 0.0483, 0.2676, 0.7071], ["O", "8j", 0.2359, 0.2331, 0.168]], "relaxed_in": "r²SCAN", "starting_structure": "a calculated one from the Materials Project"}, "values": {"mean_charges_e": {"K": 0.84, "Nd": 2.22, "Nb": 2.72, "O": -1.33}, "charges_of_unlike_sites_e": {"O1": -1.4, "O2": -1.24, "O3": -1.31, "O4": -1.37}, "mean_basin_volumes_Å3": {"K": 17.7, "Nd": 16.6, "Nb": 10.4, "O": 15.0}}, "ground_state": {"method": "r²SCAN", "program": "our DFT code", "energy_above_hull_meV_per_atom": 0, "magnetic_order_without_4f_moments": "none"}, "run_times": {"this_property": ["Our DFT code, r²SCAN single point with Bader charges (20 atoms, 162 k-points): 16 s on 16 vCPUs (AMD EPYC)."]}}